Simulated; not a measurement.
{"property": "adsorption energy", "adsorbate": "OH", "adsorbate_name": "hydroxyl radical", "adsorbate_formula": "HO", "surface": "bare Ir(111)", "series": ["Adsorption of OHx on bare Ir(111), changing the number of H", "Adsorption of the radicals CH3, NH2, OH and F on bare Ir(111), changing the element", "Adsorption of OH on the close-packed faces of bare metals, changing the metal"], "definition": "The energy of the slab with one adsorbate, less those of the relaxed clean slab and the free adsorbate, so that a negative one means binding. It has no zero-point, thermal or spin–orbit term.", "method": "Plane-wave PAW DFT, with a dipole correction and Gaussian smearing of 0.2 eV, extrapolated to none. r²SCAN+rVV10 relaxed the slabs at a cutoff of 570 eV with a shifted 2×2 mesh, and their energies are single points with a shifted 3×3 mesh. rev-vdW-DF2, vdW-DF2 and RPBE each relaxed the lowest structure and its references again, with no search of its own (so a looser form may be lower in it) and with the slab scaled to its own lattice, at 510 eV (570 for vdW-DF2). The free adsorbate is in a box, at Γ with 0.01 eV of smearing. The DFT code's cutoffs are the middle of a smooth edge, and its single points have its search for lower electronic states. The slab's runs have no spin, and that with the adsorbate was tested for a magnetic state.", "slab": "The slab was cut from the bulk crystal, with 4 atomic layers. The lowest 2 are held at the bulk's places. Its cell has 64 Ir, and one adsorbate on one side, which is 0.98 per nm².", "search": "The learned potential PET-MAD with D3 and another learned potential proposed poses from 208 starts and 24 further moves. DFT took a few steps in 8 trials, and went on to relax 4. The search was for the whole molecule, and didn't look for its reactions, whose products may lie much lower. Starts were put in contact, so a barrier may lie between the gas and a structure here.", "known_errors": "Against 21 measured energies of atoms, CH₃, CO and NO on late transition metals, most at a higher coverage than ours, r²SCAN+rVV10 failed our check. It missed them by 0.55 eV on average (23% of their mean), always binding too strongly, and changes between like cases by 0.14 eV (38%). The other methods' errors in the energies were 20% in rev-vdW-DF2, 8% in vdW-DF2 and 8% in RPBE. For CO and NO alone r²SCAN+rVV10's error was 51%, and it put CO on another site on 4 of 5 metals where it is measured on top. Against the RPA on its own structures, on Cu, Ru, Mo and TiN, r²SCAN+rVV10 bound molecules more strongly by 0.42 eV on average (44%, in 38 cases), and atoms and radicals by 0.45 eV (12%, in 17). rev-vdW-DF2 did so by 21% and 13%. In 70 random cases, two searches that were at least as thorough as this one differed by over 0.05 eV in five (by up to 1.2 eV, or about 50%), and in a sixth only one of them found a minimum with the molecule whole. So a lower structure is missed in a few per cent or more. In 25 cases, 1.3 to 2 times the area moved the energy by 0.02 eV on average (1%), and 0.19 at most. On ten metallic faces two more held layers moved CO's and O's energies by 0.06 eV on average (2%), and by 0.13 at most. ", "adsorption_energy_eV": {"r²SCAN+rVV10": -2.71, "rev-vdW-DF2": -2.8, "vdW-DF2": -2.39, "RPBE": -2.23}, "agreement": "The 4 functionals agree on the sign. They span 0.57 eV, or 21% of r²SCAN+rVV10's value.", "in_r²SCAN+rVV10": {"geometry": {"about": "A bond here is a distance within 0.4 Å of the sum of two covalent radii, or 0.3 Å with H.", "binding": "Its O is bonded to 2 Ir of the surface.", "bonds_to_the_surface": {"adsorbate O to surface Ir": {"ang": [2.13, 2.13], "bond_index_ICOBI": [0.36, 0.36]}}, "height_of_its_lowest_O_over_the_outermost_Ir_ang": 1.71, "its_most_changed_bonds_free_and_adsorbed_ang": {"O–H": [[0.973, 0.97]]}, "largest_move_in_the_slab_but_for_H_ang": {"Ir": 0.09}, "shortest_distance_to_its_periodic_images_ang": 10.11}, "parts_of_the_energy_eV": {"straining_the_slab": 0.14, "straining_the_adsorbate": 0.0, "joining_the_two_in_those_shapes": -2.85}, "rVV10's_term_within_the_whole_eV": -0.15, "bader_charges_e": {"net_on_the_adsorbate's_atoms": -0.42, "at_its_closest_bonds_before_and_after": {"adsorbate O": [-0.56, -1.0], "surface Ir": [-0.07, 0.15]}}, "dipole_of_the_free_adsorbate_debye": 1.64, "work_function_clean_and_covered_eV": [5.63, 5.42], "d_band_centre_of_the_clean_site_from_the_fermi_level_eV": {"Ir": -2.32}, "moments_muB": {"free_adsorbate": 1.0, "clean_slab": 0.0, "slab_with_the_adsorbate": 0.0, "of_which_on_the_adsorbate_by_hirshfeld": 0.0}, "vibrations": {"about": "Harmonic and unscaled. The slab is fixed. Modes against the surface are rough, and those under 100 cm⁻¹ aren't listed.", "free_per_cm": [3716], "adsorbed_per_cm": [3664, 758, 744, 427, 230, 185], "change_of_zero_point_energy_on_adsorption_eV": 0.14}, "other_relaxed_structures": [{"binding": "Its O is bonded to 1 Ir of the surface.", "closest_bonds": ["adsorbate O to surface Ir, 1.96 Å"], "energy_from_the_same_zero_eV": -2.6}, {"binding": "Its O is bonded to 3 Ir of the surface, in a hollow with no atom of the next layer beneath it.", "closest_bonds": ["adsorbate O to surface Ir, 2.18 Å", "adsorbate O to surface Ir, 2.18 Å"], "energy_from_the_same_zero_eV": -2.58}], "structure": {"about": "In Å, from the slab's nearest atom, with z along the outward normal.", "cell_ang": [[10.844, 0.0, 0.0], [-5.422, 9.391, 0.0], [0.0, 0.0, 24.0]], "adsorbate": ["O 0.65 1.18 1.66", "H -0.10 1.61 2.09"], "nearest_atoms_of_the_slab": ["Ir 0.00 0.00 0.00", "Ir 1.34 2.33 0.00", "Ir -1.45 2.39 -0.09", "Ir 2.74 -0.03 -0.08", "Ir -2.75 0.00 -0.05", "Ir -0.03 4.71 -0.05", "Ir 1.33 0.78 -2.24", "Ir 1.34 -2.36 -0.06", "Ir 4.06 2.35 -0.06", "Ir -1.37 0.78 -2.22"]}}, "as_the_other_functionals_relaxed_it": {"rev-vdW-DF2": {"lattice_longer_by_percent": 0.6, "bond_from_its_O_to_Ir_ang": 2.15}, "vdW-DF2": {"lattice_longer_by_percent": 4.0, "bond_from_its_O_to_Ir_ang": 2.21}, "RPBE": {"lattice_longer_by_percent": 1.4, "bond_from_its_O_to_Ir_ang": 2.18}}, "orbital_levels_from_the_vacuum_eV": {"about": "An empty level within 1.2 eV of the vacuum is left out.", "r²SCAN+rVV10": {"free_adsorbate": {"highest_filled": -7.69, "lowest_empty": -5.34}}}, "runs_below": "They are those on the slab with its adsorbate, and any that ran out of memory. The references' had like inputs, and are left out with their warnings. The first steps were stopped after six on purpose, which the DFT code can call a failure.", "run_times": ["relaxations with a learned potential, and not DFT (66 atoms): 9 s on one shared H100.", "search for poses with the learned potential PET-MAD-S 1.6.0 and D3 (66 atoms): 424 s on 16 vCPUs (AMD EPYC).", "r²SCAN+rVV10 first steps from several poses in the DFT code, 2 runs (66 atoms): 550 to 580 s each on 8 vCPUs (AMD EPYC).", "r²SCAN+rVV10 relaxation (66 atoms): 205 s on 8 vCPUs (AMD EPYC).", "r²SCAN+rVV10 forces at displaced structures, for vibrations, in the DFT code, 2 runs (66 atoms): 961 to 975 s each on 8 vCPUs (AMD EPYC).", "r²SCAN+rVV10 single point, 2 runs (66 atoms): 1,255 to 1,329 s each on 16 vCPUs (AMD EPYC).", "r²SCAN+rVV10 single point, 3 runs (66 atoms): 369 to 456 s each on 8 vCPUs (AMD EPYC).", "rev-vdW-DF2 relaxation (66 atoms): 103 s on 8 vCPUs (AMD EPYC).", "rev-vdW-DF2 single point (66 atoms): 79 s on 8 vCPUs (AMD EPYC).", "vdW-DF2 relaxation (66 atoms): 134 s on 8 vCPUs (AMD EPYC).", "vdW-DF2 single point (66 atoms): 87 s on 8 vCPUs (AMD EPYC).", "RPBE relaxation (66 atoms): 81 s on 8 vCPUs (AMD EPYC).", "RPBE single point (66 atoms): 78 s on 8 vCPUs (AMD EPYC)."]}